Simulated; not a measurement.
{"step": "CHNH* → CH* + NH*", "face": "IrSi(011)", "about": "Part of a network of reactions for the thermal atomic layer deposition of IrSi on itself. The slab was cut from the crystal at rev-vdW-DF2's lattice (a = 5.556, b = 3.295, c = 6.265 Å), and is 7.4 Å thick, with its lowest 50% of atoms held and Si outermost. In rev-vdW-DF2 it had the lowest surface energy, by only 1 to 3%, of 38 endings of 9 low-index faces that aren't polar, each in its smallest cell, at chemical potentials midway between those of the film's equilibria with its two neighbouring solids. In rev-vdW-DF2's tests of this slab with Cl, CO and an adatom, a finer k-mesh than the energies' moved an energy of adsorption by up to 0.03 eV (1.6%), and more held layers by 0.07 eV (4.1%), where the percentages are of those energies' mean size.", "method": "Plane-wave PAW DFT in our DFT code. rev-vdW-DF2 made the structures and vibrations, from starts that learned potentials proposed, and r²SCAN+rVV10, optB88-vdW and RPBE are single points on those structures. optB88-vdW is close kin to rev-vdW-DF2, so their agreement shows little, and RPBE has no dispersion, so it binds large fragments too weakly. A star marks what is adsorbed. Each fragment is alone in its cell on a clean face, where a film that grows is crowded and rough. Energies are electronic, with no zero-point energy unless they say so. The slab is Ir48Si48, with its lowest 48 atoms held, in a cell of 1.57 nm² by 22.5 Å, with a dipole correction. Its k-mesh is 2×2 shifted for structures and 2×2 shifted for energies, which are extrapolated from a Gaussian smearing of 0.2 eV. Each energy had a search for lower electronic states. rev-vdW-DF2's also tested for a magnet, and the other methods have spin only where it found one. Wavenumbers are with the slab held still, so by the reduced mass the stretch of a bond to one of its atoms is too low, by up to about half where that atom is much the lighter. Reactants and products are each at their lowest found, and apart, from runs that aren't among those timed here. Atoms count as bonded within 1.22 times the sum of their covalent radii plus 0.1 Å, and hollows of different stacking aren't told apart.", "search": "The learned potential PET-MAD began 18 scans and 40 guesses with the bonds half made, and refined the lowest, which it also tried at 24 other places. Another learned potential climbed from 32 copies of the lowest tops. DFT tried 2 of the lowest paths, and a lower one may exist. Moves between sites and conformers are taken to be faster than the step. One calculator jumped between all these structures, which is the likely cause of any warning on its trajectory's energy.", "known_errors": ["Against 15 barriers of small molecules on Ru, Rh, Ir and NiAl, derived from measurements (three are those of functionals that match molecular beams, one of them RPBE), the mean absolute error was 0.41 eV (46% of the mean size) in rev-vdW-DF2, 0.50 (55%) in r²SCAN+rVV10, 0.35 (39%) in optB88-vdW and 0.16 (18%) in RPBE. On average rev-vdW-DF2 put the 7 from the gas 0.56 eV (77%) too low, the 5 splittings on the surface 0.29 eV (31%) too low and the 3 recombinations 0.28 eV (22%) too high. In rev-vdW-DF2, 29 differences between them of over 0.2 eV (0.87 on average) were 58% off, and 86% had the right sign. So rev-vdW-DF2 missed our pass mark (0.2 eV and 25%, with differences under 50% off and 85% right in sign). RPBE met it. Trends between faces are barely tested. No measured case had a halogen, a precursor or a large ligand, or was on Mo or a silicide.", "A random 162 steps were searched again on PET-MAD alone, about three times as hard and from another seed. In rev-vdW-DF2 its top was over 0.1 eV lower (about 14% of a typical barrier) in 24, and that much higher in 11. Only 10 of the lower ones were converged saddles that lead to the products, and those were at most 0.5 eV lower.", "As a test of the program alone, VASP made r²SCAN+rVV10 single points on the same structures for 1099 steps of smaller fragments without spin. Its barriers differed from our DFT code's by a mean 0.004 eV (0.6% of their mean size), and by at most 0.03."], "outcome": "The top is a saddle that was converged on DFT's forces, with a negative curvature along its mode. DFT relaxations from its two sides gave the structures before and after it. Those could stop at 0.05 eV/Å, so either may be a shelf and no true minimum.", "top_above_the_reactants_eV": {"rev-vdW-DF2": 1.71, "r²SCAN+rVV10": 1.84, "optB88-vdW": 1.72, "RPBE": 1.8, "range": "0.13 eV, 7% of their mean size (0.13 eV without RPBE)"}, "reaction_energy_eV": {"rev-vdW-DF2": 1.48, "r²SCAN+rVV10": 1.46, "optB88-vdW": 1.54, "RPBE": 1.61, "range": "0.15 eV, 10% of their mean size (0.08 eV without RPBE)", "signs": "agree"}, "rates": {"about": "By transition-state theory, at kT/h over the highest in free energy of the top and the two sides, with no tunnelling, diffusion or count of equivalent paths. Where two fragments meet, a constant is per site, and is to be multiplied by both coverages. The adsorbate's atoms vibrate harmonically on a rigid slab, with imaginary modes and those under 50 cm⁻¹ raised to that, which understates the entropy of what is loosely bound.", "°C": [200, 300, 400], "forward": {"rev-vdW-DF2_zero_point_change_to_the_top_eV": -0.1, "rev-vdW-DF2_prefactor_over_the_top_at_300_°C_per_s": "5.0e+12", "log10_rate_constant_per_s": {"rev-vdW-DF2": [-4.6, -1.5, 0.6], "r²SCAN+rVV10": [-5.9, -2.6, -0.3], "optB88-vdW": [-4.7, -1.6, 0.6], "RPBE": [-5.5, -2.3, 0.0], "range": [1.3, 1.1, 0.9], "range_without_RPBE": [1.3, 1.1, 0.9]}}, "backward": {"rev-vdW-DF2_zero_point_change_to_the_top_eV": -0.02, "rev-vdW-DF2_prefactor_over_the_top_at_300_°C_per_s": "6.1e+12", "log10_rate_constant_per_s": {"rev-vdW-DF2": [10.4, 10.9, 11.2], "r²SCAN+rVV10": [8.9, 9.6, 10.1], "optB88-vdW": [11.0, 11.3, 11.5], "RPBE": [10.9, 11.3, 11.5], "range": [2.1, 1.7, 1.4], "range_without_RPBE": [2.1, 1.7, 1.4]}}}, "in_rev-vdW-DF2": {"apart": {"CHNH*": "C to 1 Ir; N to 1 Si", "CH*": "C to 2 Ir and 1 Si", "NH*": "N to 1 Ir and 1 Si"}, "along_the_path": {"before": {"eV_against_the_top_on_the_structures_mesh": -1.73, "parting_C1–N3_Å": 1.32, "bonded": "C to 1 Ir; N to 1 Si"}, "top": {"eV_against_the_top_on_the_structures_mesh": 0.0, "parting_C1–N3_Å": 2.24, "bonded": "C to 2 Ir; N to 1 Ir and 1 Si"}, "after": {"eV_against_the_top_on_the_structures_mesh": -0.09, "parting_C1–N3_Å": 2.8, "bonded": "C to 2 Ir; N to 1 Ir and 1 Si"}}, "at_the_top": {"bonds_to_the_slab_Å": {"C1–Ir(s)": [1.97, 1.99], "N3–Si(s)": [1.73], "N3–Ir(s)": [2.18]}, "own_bonds_Å": {"C1–H2": 1.09, "N3–H4": 1.03}, "bader_charge_e": -1.15, "bader_charges_e": {"C1": -0.25, "H2": 0.1, "N3": -1.37, "H4": 0.38}, "work_function_eV": {"clean": 4.95, "with_it": 4.65}, "d_band_centre_of_the_bonded_atoms_when_clean_eV": -2.12, "largest_move_of_a_slab_atom_Å": 0.35, "wavenumbers_cm-1": "224i 295 344 497 633 676 694 774 811 856 3054 3388", "structure_Å": "C1 0.00 0.00 0.88; H2 -0.08 0.13 1.96; N3 -1.90 -1.18 1.06; H4 -2.23 -1.57 1.95; Ir(s) -0.53 1.17 -0.64; Ir(s) 1.44 -0.70 -0.27; Ir(s) -2.64 -2.30 -0.66; Si(s) -2.60 0.10 0.13"}}, "run_times": ["a search for a fragment's poses with the learned potential PET-MAD (100 atoms): 169 s on 16 vCPUs (AMD EPYC).", "a search for a step's saddles with the learned potential PET-MAD (100 atoms): 1,151 s on 16 vCPUs (Intel Xeon).", "rev-vdW-DF2 search for a saddle and its ends in our DFT code, with the learned potential PET-MAD choosing the steps (100 atoms): 1,839 s on 16 vCPUs (Intel Xeon).", "rev-vdW-DF2 relaxation of a slab in our DFT code (96 atoms): 55 s on 16 vCPUs (AMD EPYC).", "rev-vdW-DF2 single point on a slab in our DFT code, with a search for lower electronic states, 3 runs (96 to 100 atoms): 24 to 241 s each on 16 vCPUs (AMD EPYC).", "r²SCAN+rVV10 single point on a slab in our DFT code, with a search for lower electronic states, 2 runs (96 to 100 atoms): 126 to 352 s each on 16 vCPUs (AMD EPYC, Intel Xeon).", "optB88-vdW single point on a slab in our DFT code, with a search for lower electronic states, 2 runs (96 to 100 atoms): 24 to 71 s each on 16 vCPUs (AMD EPYC).", "RPBE single point on a slab in our DFT code, with a search for lower electronic states, 2 runs (96 to 100 atoms): 22 to 80 s each on 16 vCPUs (AMD EPYC, Intel Xeon).", "searches for saddles and their ends with a learned potential, and not DFT (100 atoms): 18 s on one shared H100.", "rev-vdW-DF2 force constants of an adsorbate by finite differences in our DFT code (100 atoms): 411 s on 16 vCPUs (AMD EPYC)."]}